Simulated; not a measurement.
{"formula": "Zr5Ni2Sb", "space_group": "I4/mcm", "property": "electric field gradients and quadrupole couplings", "method": {"name": "r²SCAN", "program": "our DFT code", "known_error": "In our tests on 74 crystals, none a known magnet or with a U, 83 quadrupole couplings lay typically 10% from the measured ones, but small ones can be far off, and in four salts with nearly degenerate d orbitals Fe's Mössbauer splittings were mostly 1.6 to 3 times too large."}, "notes": ["The gradients are for atoms at rest. Vzz is the tensor's principal value of largest size. A coupling is the size of eQVzz/h, for the isotope's tabulated quadrupole moment Q (Stone, IAEA, INDC(NDS)-0833, 2021). A site's number counts its element's sites in the structure's order.", "Spin–orbit coupling is left out, which can move the gradients at and beside Sb. In our tests it moved some heavy elements' by next to nothing, and Bi's in Bi₂Se₃ by over half.", "The gradient at Ni is less sure than the known error says. In our repeats of gradients over 0.3 × 10²¹ V/m² that passed our other checks, our DFT code's and VASP's sizes differed by over a quarter at 17 of 48 sites of Ni and 12 of 44 of Ir, against 4% of all others.", "The gradients are those of the magnetic state, whose order, uneven filling of the orbitals or slight distortion can give a site a gradient or an asymmetry that the structure's symmetry forbids. Where it makes a site's atoms differ, the largest is given. An NQR line leaves out the hyperfine field of that order, which would split it.", "The remaining notes are on the crystal's structure and ground state.", "r²SCAN can give a metal moments that are too large, or that the real one lacks, and can choose the wrong order."], "caution": "Some of these results are doubtful; see the notes after them.", "values": {"sites": {"Zr1": {"Vzz_1e21_V_per_m2": 13.7, "asymmetry": 0.0, "isotope": "91Zr", "quadrupole_coupling_size_MHz": 58.1, "highest_NQR_line_MHz": 17.4}, "Zr2": {"Vzz_1e21_V_per_m2": -3.27, "asymmetry": 0.76, "isotope": "91Zr", "quadrupole_coupling_size_MHz": 13.9, "highest_NQR_line_MHz": 3.82}, "Ni": {"Vzz_1e21_V_per_m2": -3.59, "asymmetry": 0.53, "isotope": "61Ni", "quadrupole_coupling_size_MHz": 14.1, "highest_NQR_line_MHz": 7.36}, "Sb": {"Vzz_1e21_V_per_m2": 2.91, "asymmetry": 0.0, "Vzz_axis": "along c (towards a neighbouring Zr)", "isotope": "121Sb", "quadrupole_coupling_size_MHz": 38.3, "highest_NQR_line_MHz": 11.5}}}, "structure": {"cell": {"a": 7.139, "c": 12.532}, "sites": [["Zr", "4c", 0, 0, 0], ["Zr", "16l", 0.157, 0.657, 0.1363], ["Ni", "8h", 0.3749, 0.8749, 0], ["Sb", "4a", 0, 0, 0.25]], "relaxed_in": "r²SCAN", "starting_structure": "a calculated one from the Alexandria database"}, "ground_state": {"method": "r²SCAN", "program": "our DFT code", "energy_above_hull_meV_per_atom": 79, "magnetic_order": "antiferromagnetic"}, "notes_on_the_results": {"notes": ["By Löwdin's projections, Sb's p orbital along the axis of Vzz holds 1.25 electrons, and the two across it 1.29 each on average. These counts move charge from anions to cations, so they compare only between sites with like neighbours, and to about 0.03 electron. In our tests an imbalance of under 0.2 electron followed the gradient poorly.", "At Zr1, Zr2 and Ni, a coarser mesh of k-points may change the gradient by up to a quarter, or by 0.04 × 10²¹ V/m² where it is small."]}, "run_times": {"this_property": ["Our DFT code, r²SCAN single point with electric field gradients, 2 runs (32 atoms, spin-polarised): 64 s (96 k-points) and 1.8 min (150 k-points) on 16 vCPUs (Intel Xeon).", "Our DFT code, r²SCAN single point (32 atoms, 144 k-points, spin-polarised): 3.5 min on 16 vCPUs (Intel Xeon).", "Together these used 1.7 vCPU-hours."]}}